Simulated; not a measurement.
{"formula": "Y2Si(PO4)2(P2O7)", "space_group": "P2_12_12", "property": "large polarons", "method": {"name": "r²SCAN, by Fröhlich's model and Feynman's solution of it, from the band masses, the Born charges and the vibrations at Γ", "program": "dft", "known_error": "In our tests on six simple semiconductors and halides, the electrons' coupling lay within 20% of the value that follows from measurements in five (listed by Devreese, arXiv:cond-mat/0004497) and was half of it in CuCl (whose measured phonon we took from memory), and holes, edges of d or f bands and compounds of Pb, Bi or Po weren't tested."}, "notes": ["Masses are in electron masses, at the polar phonons' energy from each band edge, and α is the Fröhlich coupling. The model leaves out short-range forces, which can trap a carrier whatever its α.", "Here k is in the reciprocal vectors of the cell that is given.", "The remaining notes are on the crystal's structure and ground state.", "The gap in r²SCAN is typically 20 to 30% too narrow, by our tests."], "caution": "Some of these results are doubtful; see the notes after them.", "values": {"electron_frohlich_coupling": 2.62, "electron_polaron_binding_meV": 187, "electron_polaron_mass_m_e": 0.95, "hole_frohlich_coupling": 8.01, "hole_polaron_binding_meV": null, "hole_polaron_mass_m_e": null, "mean_longitudinal_polar_phonon_meV": 69}, "structure": {"cell": {"a": 7.008, "b": 16.356, "c": 5.461}, "sites": [["Y", "4c", 0.0938, 0.2837, 0.1324], ["Si", "2a", 0, 0, 0.5374], ["P", "4c", 0.088, 0.1692, 0.686], ["P", "4c", 0.1349, 0.4273, 0.6507], ["O", "2b", 0, 0.5, 0.5707], ["O", "4c", 0.0717, 0.0726, 0.7176], ["O", "4c", 0.0773, 0.7922, 0.8308], ["O", "4c", 0.0871, 0.1856, 0.4153], ["O", "4c", 0.093, 0.3981, 0.9033], ["O", "4c", 0.1226, 0.3656, 0.4512], ["O", "4c", 0.1645, 0.97, 0.3504], ["O", "4c", 0.2354, 0.6986, 0.1749]], "relaxed_in": "r²SCAN", "starting_structure": "a calculated one from the Materials Project"}, "ground_state": {"method": "r²SCAN", "program": "dft", "energy_above_hull_meV_per_atom": 11, "magnetic_order": "none"}, "notes_on_the_results": {"notes": ["ε∞ is 2.51 and ε₀ is 6.07, and 1/ε∞ − 1/ε₀, as a mean over directions, is 0.233. The longitudinal polar modes that screen most lie between 33 and 159 meV. One mean stands for them only roughly.", "Electrons, at Γ: the conductivity mass is 0.56, and α uses ⟨√m⟩² = 0.56. Summed over the polar modes, α is 2.62, and with a mean phonon of 69 meV the length √(ħ/2mω) is 9.9 Å. The polaron is bound by 187 meV, and its mass is 0.95.", "Holes, at the zone-boundary point k = (0, 0, 0.5): the conductivity mass is 3.9, and α uses ⟨√m⟩² = 5.4, over 2 bands. Summed over the polar modes, α is 8.01, and with a mean phonon of 71 meV the length √(ħ/2mω) is 3.2 Å. The polaron is bound by 685 meV, and its mass is 1000. With the band's anisotropy, the coupling is taken to add to the polaron's mass as α = 11.85 would in a round band. The bands' mixing, which is left out, would make the polaron heavier. By direction and band, the masses run from about 1.9 to 95 or more, so one mass stands for them only roughly. The polaron's binding and mass count as no value, since so strongly coupled a carrier may well trap itself and hop, which a large polaron's model doesn't describe. Another valley at a point near k = (0.28, 0, 0), 0.15 eV further from the gap, is left out.", "The lowest vibration at Γ, at 21 cm⁻¹, is too near zero to tell whether the crystal would distort.", "The stiffness against its softest strain is too small, or too uncertain, to tell whether the structure is mechanically stable."]}, "run_times": {"this_property": ["r²SCAN DFPT Γ-point phonons, permittivity and Born charges with their ground state (44 atoms, 18 k-points, further k-points of its own for the field's response): 3.1 min on 16 vCPUs (AMD EPYC).", "r²SCAN single point with band energies, 5 runs (44 atoms, 18 k-points): from 16 s (bands at 7 k-points) to 82 s (bands at 56 k-points) on 16 vCPUs (AMD EPYC), summing to 3.2 min.", "Together these used 1.7 vCPU-hours."]}}